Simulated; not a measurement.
{"formula": "Ca3V2O8", "space_group": "C2/m", "property": "band gap under pressure", "method": {"name": "r²SCAN, from cells of slightly less and more volume with the shape and atoms relaxed, at 0 K", "program": "dft", "known_error": "In our tests of r²SCAN on nine mostly stiff crystals without moments, the gap's dE/d ln V was on average 1.0 eV from the measured one and its dE/dP 7 meV per GPa, though a soft crystal's error per GPa can be many times that."}, "notes": ["The remaining notes are on the crystal's structure and ground state.", "In our tests on thirteen oxides of pentavalent V, the gap in r²SCAN was from 13% narrower than the measured one to 30% wider, and more often wider."], "caution": "Some of these results are doubtful; see the notes after them.", "structure": {"cell": {"a": 9.819, "b": 5.498, "c": 6.838, "beta": 114.37}, "sites": [["Ca", "2a", 0, 0, 0], ["Ca", "4i", 0.1763, 0, 0.5851], ["V", "4i", 0.3943, 0, 0.2079], ["O", "4i", 0.2577, 0, 0.3055], ["O", "4i", 0.3177, 0, 0.9387], ["O", "8j", -0.0013, 0.2407, 0.2947]], "relaxed_in": "r²SCAN", "starting_structure": "a calculated one from the Materials Project"}, "values": {"gap_slope_with_pressure_meV_per_GPa": 34.8, "gap_slope_with_log_volume_eV": -2.37, "least_direct_gap_slope_with_log_volume_eV": -2.46, "hydrostatic_bulk_modulus_GPa": 68.0}, "measured": ["Measured on Ca3V2O8 (trigonal whitlockite-related, R3c): bulk modulus 69 GPa (296 K, high-pressure synchrotron powder XRD)."], "ground_state": {"method": "r²SCAN", "program": "dft", "energy_above_hull_meV_per_atom": 0, "band_gap_eV": 3.88, "magnetic_order": "none"}, "notes_on_the_results": {"notes": ["With 2% less and more volume (steps of 0.02 in ln V), and the shape and atoms relaxed, the pressure changes by +1.39 and −1.33 GPa, which is a bulk modulus of 68.0 GPa. Each 1% of volume changes a by 0.80%, b by 0.26% and c by −0.22%, and the angles too.", "The r²SCAN gap changes by +51 meV when squeezed and by −44 meV when stretched, so dE/d ln V is −2.37 eV and dE/dP is 34.8 meV per GPa.", "The least direct gap changes by +51 meV when squeezed and by −47 meV when stretched, so its dE/d ln V is −2.46 eV and its dE/dP is 36.2 meV per GPa.", "Its elastic constants didn't settle whether the structure is mechanically stable, and these results are for it with its symmetry kept."]}, "run_times": {"this_property": ["r²SCAN relaxation in a fixed cell, 9 runs (13 atoms, 245 k-points): from 10 s (2 steps) to 24 s (6 steps) on 16 vCPUs (AMD EPYC), summing to 3.0 min.", "r²SCAN single point with band energies, 3 runs (13 atoms): from 12 s (60 k-points, bands at 68 k-points) to 13 s (60 k-points, bands at 70 k-points) on 4 vCPUs (AMD EPYC), summing to 37 s.", "Together these used 50 vCPU-minutes."]}}